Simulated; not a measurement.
{"formula": "Ca14LaMg", "space_group": "P4/mmm", "property": "a calculation that gave no result", "of": {"calculation": "a calculation of field gradients", "settings": {"element": "La", "spin_orbit": false}}, "method": {"name": "a calculation of field gradients, for the crystal as relaxed in r²SCAN", "program": "dft"}, "notes": ["The remaining notes are on the crystal's structure and ground state.", "r²SCAN can give a metal moments that are too large, or that the real one lacks, and can choose the wrong order."], "structure": {"cell": {"a": 7.808, "c": 10.888}, "sites": [["Ca", "1a", 0, 0, 0], ["Ca", "1c", 0.5, 0.5, 0], ["Ca", "2e", 0, 0.5, 0.5], ["Ca", "2f", 0, 0.5, 0], ["Ca", "8r", 0.2541, 0.2541, 0.2584], ["La", "1b", 0, 0, 0.5], ["Mg", "1d", 0.5, 0.5, 0.5]], "relaxed_in": "r²SCAN", "starting_structure": "a calculated one from the Alexandria database"}, "ground_state": {"method": "r²SCAN", "program": "dft", "energy_above_hull_meV_per_atom": 40, "magnetic_order": "antiferromagnetic"}, "notes_on_the_results": {"notes": ["The electrons settled in another state when they were calculated again."]}, "run_times": {"this_calculation": ["r²SCAN single point with electric field gradients, 5 runs (32 atoms, spin-polarised): from 95 s (50 k-points) to 5.6 min (100 k-points) on 16 vCPUs, summing to 16 min."]}}